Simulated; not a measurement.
{"formula": "Cs2LiAmAt6", "space_group": "Fm-3m", "property": "electric field gradients and quadrupole couplings", "method": {"name": "r²SCAN+rVV10", "program": "dft", "known_error": "In our tests on 74 crystals, none a known magnet or with a U, 83 quadrupole couplings lay typically 10% from the measured ones, but small ones can be far off, and in four salts with nearly degenerate d orbitals Fe's Mössbauer splittings were mostly 1.6 to 3 times too large."}, "notes": ["The gradients are for atoms at rest. Vzz is the tensor's principal value of largest size. A coupling is the size of eQVzz/h, for the isotope's tabulated quadrupole moment Q (Stone, IAEA, INDC(NDS)-0833, 2021).", "Spin–orbit coupling is left out, which can move the gradients at and beside Am and At. In our tests it moved some heavy elements' by next to nothing, and Bi's in Bi₂Se₃ by over half.", "We haven't compared a gradient at At with measurement, so the known error doesn't cover it.", "The remaining notes are on the crystal's structure and ground state.", "Nearly all the compounds of Am and At from which the hull is built are copies of like elements' compounds, so a missing competing phase is likelier than usual.", "Spin–orbit coupling, left out unless a result names it, is strong in At. In our r²SCAN tests it raised four astatides' formation energies by 0.2 eV per At atom, lowered KAtF₄'s by as much, and narrowed the astatides' gaps by up to 0.9 eV.", "A partly filled 5f shell has several states in r²SCAN, and a calculation can end in one that is up to 0.1 eV per atom above the lowest, with another gap and another ranking of the magnetic orders. In our tests, r²SCAN's volumes for metals with moments on americium ran from 4 to 15% too large. In our tests against measurement, r²SCAN bound trivalent americium too weakly, by about 0.8 eV for each Am atom, and tetravalent by 0.4. So it can make americium divalent where it really isn't.", "The ground state's moments on americium are the spins alone, without the orbital moments that spin–orbit coupling brings. In trivalent americium, the usual kind, the orbital moment cancels the spin, so americium may really have no moment.", "r²SCAN+rVV10 can choose the wrong magnetic order, or give one to a crystal that really has none."], "caution": "The crystal's structure or ground state is in some doubt; see the notes after the results.", "values": {"sites": {"Cs": {"Vzz_1e21_V_per_m2": 0.102, "asymmetry": 0.07, "isotope": "133Cs", "quadrupole_coupling_size_MHz": 0.0085, "highest_NQR_line_MHz": 0.0018}, "Li": {"Vzz_1e21_V_per_m2": 0.0}, "Am": {"Vzz_1e21_V_per_m2": null}, "At": {"Vzz_1e21_V_per_m2": 34.3, "asymmetry": 0.14}}}, "structure": {"cell": {"a": 12.276}, "sites": [["Cs", "8c", 0.25, 0.25, 0.25], ["Li", "4a", 0, 0, 0], ["Am", "4b", 0.5, 0.5, 0.5], ["At", "24e", 0.2432, 0, 0]], "relaxed_in": "r²SCAN+rVV10", "starting_structure": "a guess, made by putting other elements into another crystal's structure, with its cell estimated from like compounds, by learned potentials and a fit to DFT's volumes"}, "ground_state": {"method": "r²SCAN+rVV10", "program": "dft", "energy_above_hull_meV_per_atom": 19, "magnetic_order": "antiferromagnetic", "kind_of_order_is_decided_in_this_method": false}, "notes_on_the_results": {"notes": ["In 10²¹ V/m², Vzz comes out as −0.6 (asymmetry 0.20) at Am. That isn't given as a value, since the f shell may be partly filled, and this calculation can't be relied on for which of its orbitals are filled.", "Among the atoms of At, Vzz lies along 5 different directions.", "By Löwdin's projections, At's p orbital along the axis of Vzz holds 1.71 electrons, and the two across it 1.81 each on average. These counts move charge from anions to cations, so they compare only between sites with like neighbours, and to about 0.03 electron. In our tests an imbalance of under 0.2 electron followed the gradient poorly.", "The gradients are those of the magnetic state, whose order, uneven filling of the orbitals or slight distortion can give a site a gradient or an asymmetry that the structure's symmetry forbids. Where it makes a site's atoms differ, the largest is given. Vzz runs from +32.7 to +34.3 at At. An NQR line leaves out the hyperfine field of that order, which would split it.", "The remaining notes are on the crystal's structure and ground state.", "Relaxing the crystal in its magnetic order failed or led to another order, so its structure is not its own minimum.", "In r²SCAN+rVV10, a gap as narrow as this crystal's is often half the real one, or less."]}, "run_times": {"this_property": ["r²SCAN+rVV10 single point with electric field gradients (40 atoms, 72 k-points, spin-polarised): 26 min on 32 vCPUs (Intel Xeon).", "r²SCAN+rVV10 single point with electric field gradients (40 atoms, 36 k-points, spin-polarised): 26 min on 16 vCPUs (Intel Xeon).", "r²SCAN+rVV10 single point (40 atoms, 64 k-points, spin-polarised): 23 min on 32 vCPUs (Intel Xeon).", "Together these used 33 vCPU-hours."]}}